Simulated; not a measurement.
{"formula": "Zr2TiNi2Pd2As4", "space_group": "Pm", "property": "orbital make-up of the electronic states", "method": {"name": "r²SCAN, with Löwdin's projections of the states", "program": "our DFT code", "known_error": "In our tests on 61 crystals, our DFT code and VASP agreed within 0.05 eV on a centre and 1 point on a share nine times in ten, but another choice of orbitals often changes a share by 10 to 60% of itself, and typically moves a centre by 0.1 eV, or by 0.3 for an early metal's d and 0.7 for a metal's p."}, "notes": ["Our DFT code projects the states on free atoms' orbitals, made orthogonal by Löwdin's method, and our own script averages over energy, so counts and shares are approximate.", "A shell's centre is the mean energy of the middle 80% of its filled states, over all its element's atoms, and its marks are the means around their 10% and 90% points. Its count includes its share of the bonds, so a formally empty shell has one too.", "Energies are from the Fermi level, and states are counted down to −12 eV, or −17 for Zr 4d, Ti 3d, As 4s and As 4p. A shell may have gaps between its marks, so its centre is a mean and needn't be a level. Weight in a distant band can pull a mark far out, and the centre too.", "Densities of states are of both spins, and are converged to about 5%, except beside narrow peaks and in dips. Those at the Fermi level are averaged over about 0.1 eV, so beside a steep edge they take in its tail.", "The rest of the states lies in shells that aren't named, such as most elements' outer s, or in no orbital, as between the atoms. Most metals' empty p shells aren't projected on, so their neighbours' counts and shares take in part of that weight."], "structure": {"cell": {"a": 6.4, "b": 3.799, "c": 7.487, "beta": 91.45}, "sites": [["Zr", "1a", 0, 0, 0], ["Zr", "1b", 0.0709, 0.5, 0.3714], ["Ti", "1a", 0.5012, 0, 0.8686], ["Ni", "1a", 0.3943, 0, 0.2426], ["Ni", "1b", 0.6772, 0.5, 0.127], ["Pd", "1a", 0.8971, 0, 0.6198], ["Pd", "1b", 0.1862, 0.5, 0.7459], ["As", "1a", 0.3305, 0, 0.5537], ["As", "1a", 0.7625, 0, 0.3013], ["As", "1b", 0.3089, 0.5, 0.0691], ["As", "1b", 0.7603, 0.5, 0.815]], "relaxed_in": "r²SCAN", "starting_structure": "a calculated one from the Open Quantum Materials Database"}, "values": {"filled_shells": {"Zr 4d": {"electrons_per_atom": 3.1, "centre_eV": -2.93, "lower_mark_eV": -7.5, "upper_mark_eV": -0.7}, "Ti 3d": {"electrons_per_atom": 2.9, "centre_eV": -2.3, "lower_mark_eV": -6.2, "upper_mark_eV": -0.5}, "Ni 3d": {"electrons_per_atom": 8.9, "centre_eV": -2.23, "lower_mark_eV": -4.0, "upper_mark_eV": -0.9}, "Pd 4d": {"electrons_per_atom": 9.2, "centre_eV": -3.7, "lower_mark_eV": -5.5, "upper_mark_eV": -1.8}, "As 4s": {"electrons_per_atom": 1.6, "centre_eV": -12.07, "lower_mark_eV": -13.0, "upper_mark_eV": -7.9}, "As 4p": {"electrons_per_atom": 3.8, "centre_eV": -4.22, "lower_mark_eV": -6.3, "upper_mark_eV": -1.3}}, "states_at_the_fermi_level_per_eV_per_atom": 0.14, "mean_states_per_eV_per_atom_in_ranges_from_the_fermi_level": {"−1.5 to 0 eV": 0.63, "−0.3 to 0 eV": 0.17, "0 to 0.3 eV": 0.44, "0 to 1.5 eV": 0.6}, "shares_at_the_fermi_level_percent": {"Zr 4d": 27, "Ti 3d": 22, "Ni 3d": 19, "As 4p": 17, "Pd 4d": 10, "As 4s": 1, "the rest": 4}, "states_at_the_fermi_level_per_eV_per_atom_of_its_element": {"Zr 4d": 0.2, "Ti 3d": 0.34, "Ni 3d": 0.14, "Pd 4d": 0.074, "As 4s": 0.004, "As 4p": 0.065}}, "ground_state": {"method": "r²SCAN", "program": "our DFT code", "energy_above_hull_meV_per_atom": 25, "magnetic_order": "none"}, "notes_on_the_results": {"notes": ["Within 1.5 eV of the Fermi level the density of states, per eV and atom and averaged over about 0.1 eV, is highest (0.93) at the lower end of that range. Within 1.5 eV of the Fermi level it is lowest (0.13) at −0.05 eV."]}, "run_times": {"this_property": ["Our DFT code, r²SCAN single point with density of states (11 atoms, 270 k-points, 1,683-point k-mesh for the density of states): 94 s on 16 vCPUs (AMD EPYC)."]}}